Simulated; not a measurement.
{"formula": "Sc4AsS3", "space_group": "Cmmm", "property": "relaxed structure and formation energy", "method": {"name": "r²SCAN", "program": "dft", "known_error": "On compounds other than oxides and halides in our tests, it missed measured formation enthalpies by 0.06 eV per atom and volumes by 1.6% on average. Its competing phases and elements may have used any of our builds. Put on one zero, their energies agreed within 0.13 meV per atom in nine of ten, but about one magnetic run in fifty ended in another state."}, "notes": ["The hull is built from a list of measured and predicted phases of these elements, in the same method. Most of those were relaxed by a learned potential and then loosely by DFT, which in a few left the potential's cell as it was.", "In our tests the cohesive energies of 22 transition metals missed by 0.4 eV per atom on average, and a compound carries its elements' errors in proportion.", "The states at the Fermi level are averaged over about 0.1 eV.", "A label such as Sc1 counts that element's sites, in the structure's order.", "The formation energy is relative to hcp Sc (ferromagnetic in r²SCAN, unlike the real metal; the moments lower that metal by about 40 meV per Sc atom), black As (not its usual form) and orthorhombic S₈."], "structure": {"cell": {"a": 7.466, "b": 10.554, "c": 3.735}, "sites": [["Sc", "4g", 0.2465, 0, 0], ["Sc", "4j", 0, 0.2483, 0.5], ["As", "2c", 0.5, 0, 0.5], ["S", "2d", 0, 0, 0.5], ["S", "4e", 0.25, 0.25, 0]], "relaxed_in": "r²SCAN", "before_relaxation": {"source": "a guess, made by putting other elements into a known structure and scaling its cell", "space_group": "Cmmm", "cell": {"a": 7.604, "b": 10.67, "c": 3.731}, "sites": [["Sc", "4g", 0.2814, 0, 0], ["Sc", "4j", 0, 0.2701, 0.5], ["As", "2c", 0.5, 0, 0.5], ["S", "2d", 0, 0, 0.5], ["S", "4e", 0.25, 0.25, 0]]}}, "values": {"formation_energy_eV_per_atom": -1.989, "energy_above_hull_meV_per_atom": 12, "cohesive_energy_eV_per_atom": 5.47, "band_gap_eV": 0.0, "states_at_fermi_level_per_eV_per_atom": 0.46, "unenhanced_sommerfeld_coefficient_mJ_per_K2_per_mol_of_atoms": 1.09, "density_g_per_cm3": 3.96, "volume_Å3_per_atom": 18.4, "magnetic_order": "none", "dimensions_of_bonding": 3, "is_polar": false, "nearest_neighbours_Å": {"Sc–S": 2.62, "Sc–As": 2.66}, "neighbours": {"Sc1": "4 S (2 at 2.62 and 2 at 2.64 Å), 2 As at 2.66 Å and 12 Sc at 3.68 to 3.79 Å [ScS₄As₂ octahedron]", "Sc2": "5 S (1 at 2.62 and 4 at 2.64 Å) and 1 As at 2.66 Å [ScS₅As octahedron]", "As": "6 Sc at 2.66 Å", "S1": "6 Sc at 2.62 Å", "S2": "6 Sc at 2.64 Å"}, "lowest_mixture_of_other_formulas": [{"formula": "ScS", "space_group": "P6_3/mmc", "share_of_atoms": 0.625, "formation_energy_eV_per_atom": -2.123, "structure_is_by_analogy": true}, {"formula": "Sc3As2S", "space_group": "Immm", "share_of_atoms": 0.375, "formation_energy_eV_per_atom": -1.797, "structure_is_from": "OQMD"}], "energy_above_that_mixture_meV_per_atom": 12}, "notes_on_the_results": {"notes": ["DFT reaches this structure both by itself and after a learned potential has taken the relaxation's first steps. No distortion of lower symmetry was looked for, except any that an order of spins or orbitals brings, so the crystal may be unstable against one.", "Through its 2 As and 4 S, Sc1 shares edges with 12 Sc, and corners with 6 Sc (Sc–S/As–Sc 180°). Through its 1 As and 5 S, Sc2 shares edges with 12 Sc, and corners with 6 Sc (Sc–S/As–Sc 180°).", "Another structure of this formula, one from Alexandria in space group I4/mmm, lies 2 meV per atom below the crystal, which counts as a tie, and has nearly the same volume.", "No lower state came from starting with parallel spins."]}, "run_times": {"relaxation_and_ground_state": ["The learned potential PET-MAD, first guess at the structure, which DFT may not use (8 atoms): 13 s on 4 vCPUs (AMD EPYC).", "r²SCAN single point, 6 runs (8 atoms): from 7 s (54 k-points, spin-polarised) to 14 s (600 k-points) on 4 vCPUs (AMD EPYC), summing to 63 s.", "r²SCAN relaxation, 2 runs (8 atoms, 5 steps): 11 s (250 k-points) and 17 s (600 k-points) on 16 vCPUs (AMD EPYC).", "r²SCAN relaxation (8 atoms, 96 k-points, 5 steps): 11 s on 4 vCPUs (AMD EPYC).", "r²SCAN single point with band energies (8 atoms, 324 k-points, bands at 247 k-points): 9 s on 16 vCPUs (AMD EPYC).", "Together these used 16 vCPU-minutes."]}}